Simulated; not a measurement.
{"formula": "AmBO3", "space_group": "Pnma", "property": "magnetic ground state among collinear orders", "method": {"name": "r²SCAN", "program": "dft", "known_error": "On compounds of Ce, Yb and the actinides in our tests, it told rightly whether a magnet has a net moment or is an antiferromagnet in 29 of 41, and gave moments to 30 of 43 that have no magnetic order."}, "notes": ["The moments are spins alone, and a site's is that within a sphere whose radius is about 0.4 of its atom's shortest bond.", "The values with spin–orbit coupling rest on a further run, with no atom moved and the spins started along c. All the others leave it out.", "Nearly all the compounds of Am from which the hull is built are copies of like elements' compounds, so a missing competing phase is likelier than usual.", "A partly filled 5f shell has several states in r²SCAN, and a calculation can end in one that is up to 0.1 eV per atom above the lowest, with another gap and another ranking of the magnetic orders. In our tests against measurement, r²SCAN bound trivalent americium too weakly, by about 0.8 eV for each Am atom, and tetravalent by 0.4. So it can make americium divalent where it really isn't.", "The moments on americium are the spins alone, without the orbital moment. In trivalent americium, the usual kind, the orbital moment cancels the spin, so americium may really have no moment.", "r²SCAN puts the filled 5f levels of americium too high and the empty ones too low, so the real gap may be much wider than r²SCAN's, as it was by 1.5 to 2 eV in our tests of three dioxides.", "The ground state's two gaps alone don't show whether spin–orbit coupling has inverted the bands.", "With spin–orbit coupling a gap in r²SCAN is usually too narrow, unless the bands are inverted, so it needn't be nearer the real one than the gap without."], "caution": "Some of these results are doubtful; see the notes after them.", "structure": {"cell": {"a": 5.759, "b": 5.053, "c": 7.987}, "sites": [["Am", "4c", 0.2408, 0.25, 0.0861], ["B", "4c", 0.087, 0.25, 0.7369], ["O", "4c", 0.0997, 0.25, 0.5674], ["O", "8d", 0.0935, 0.0164, 0.825]], "relaxed_in": "r²SCAN", "starting_structure": "a guess, made by putting other elements into another crystal's structure, with its cell estimated from like compounds, by learned potentials and a fit to DFT's volumes"}, "values": {"magnetic_order": "antiferromagnetic", "kind_of_order_is_decided_in_this_method": true, "net_moment_μB_per_formula_unit": 0.0, "site_moments_μB": {"Am": [5.52, -5.52]}, "with_spin_orbit": {"sizes_of_spin_moments_μB": {"Am": 5.35}}, "without_it_on_the_same_k_points": {"sizes_of_spin_moments_μB": {"Am": 5.52}}, "list_of_orders": [{"order": "the ground state's order (spins opposed in all of the Am–Am pairs at 3.89 Å, all at 4.00 Å, none at 4.73 Å, none at 5.05 Å and all at 6.09 Å)", "energy_meV_per_magnetic_atom": -2.0}, {"order": "parallel spins", "energy_meV_per_magnetic_atom": 0}, {"order": "spins opposed in half of the Am–Am pairs at 3.89 Å, none at 4.00 Å, half at 4.73 Å, none at 5.05 Å and half at 6.09 Å", "energy_meV_per_magnetic_atom": 2.1}, {"order": "spins opposed in half of the Am–Am pairs at 3.89 Å, half at 4.00 Å, half at 4.73 Å, none at 5.05 Å and half at 6.09 Å", "energy_meV_per_magnetic_atom": 3.1}]}, "ground_state": {"method": "r²SCAN", "program": "dft", "energy_above_hull_meV_per_atom": 22}, "notes_on_the_results": {"notes": ["By their coarse meshes of k-points, the list's energies can be several meV off.", "The crystal lies 22 meV per atom above another structure of this formula, one built by analogy with a form of YBO₃, in space group Cmcm.", "Spins are opposed in all of the Am–Am pairs at 3.89 Å and in all at 4.00 Å. The spins form alternating (100) layers, 2.9 Å apart.", "This is the lowest state found from 12 collinear starts. The list's distances and energies, per Am, are from rougher runs with fewer k-points, on the structure relaxed from parallel spins. With the full k-points, and relaxed only where that promised a gain, this state lies 2.1 meV per Am below parallel spins. Relaxing this order promised next to no gain, so its structure is the one to which the parallel start relaxed. The list leaves out further states, from +3.8 up."]}}